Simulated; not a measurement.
{"formula": "K2MgSiO4", "space_group": "Pca2_1", "property": "orbital make-up of the electronic states", "method": {"name": "r²SCAN, with Löwdin's projections of the states", "program": "our DFT code", "known_error": "In our tests on 61 crystals, our DFT code and VASP agreed within 0.05 eV on a centre and 1 point on a share nine times in ten, but another choice of orbitals often changes a share by 10 to 60% of itself, and typically moves a centre by 0.1 eV, or by 0.3 for an early metal's d and 0.7 for a metal's p."}, "notes": ["Our DFT code projects the states on free atoms' orbitals, made orthogonal by Löwdin's method, and our own script averages over energy, so counts and shares are approximate.", "A shell's centre is the mean energy of the middle 80% of its filled states, over all its element's atoms, and its marks are the means around their 10% and 90% points. Its count includes its share of the bonds, so a formally empty shell has one too.", "What a shell has below the lowest energy that is counted, as in the 2s bands of N, O and F, is left out, so its count can be short.", "Energies are from the valence-band top, and states are counted down to −12 eV, or −17 for K 3p. A shell may have gaps between its marks, so its centre is a mean and needn't be a level. Weight in a distant band can pull a mark far out, and the centre too.", "The shares of the highest filled and the lowest empty state are means over any states that are degenerate with them. Those within 0.3 eV can differ, since a flatter band nearby can outweigh that state.", "The remaining notes are on the crystal's structure and ground state.", "The gap in r²SCAN is typically 20 to 30% too narrow, by our tests."], "caution": "Some of these results are doubtful; see the notes after them.", "structure": {"cell": {"a": 10.944, "b": 5.45, "c": 15.606}, "sites": [["K", "4a", 0.0118, 0.0064, 0], ["K", "4a", 0.0123, 0.5048, 0.3764], ["K", "4a", 0.2351, 0.5546, 0.7529], ["K", "4a", 0.2393, 0.0463, 0.622], ["Mg", "4a", 0.0093, 0.5088, 0.1272], ["Mg", "4a", 0.2396, 0.0349, 0.8749], ["Si", "4a", 0.0071, 0.0097, 0.2496], ["Si", "4a", 0.235, 0.5299, 0.503], ["O", "4a", 0.0126, 0.28, 0.7255], ["O", "4a", 0.0227, 0.8249, 0.6644], ["O", "4a", 0.0854, 0.9182, 0.8281], ["O", "4a", 0.1051, 0.4127, 0.5359], ["O", "4a", 0.148, 0.0638, 0.2799], ["O", "4a", 0.1737, 0.559, 0.0853], ["O", "4a", 0.2066, 0.3455, 0.9309], ["O", "4a", 0.2084, 0.7988, 0.4602]], "relaxed_in": "r²SCAN", "starting_structure": "a calculated one from the Materials Project"}, "values": {"filled_shells": {"K 3p": {"electrons_per_atom": 6.0, "centre_eV": -12.04, "lower_mark_eV": -12.4, "upper_mark_eV": -11.7}, "Si 3p": {"electrons_per_atom": 0.9, "centre_eV": -3.24, "lower_mark_eV": -3.9, "upper_mark_eV": -1.6}, "O 2p": {"electrons_per_atom": 5.3, "centre_eV": -1.74, "lower_mark_eV": -4.2, "upper_mark_eV": -0.2}}, "shares_within_0.3_eV_of_the_valence_band_top_percent": {"O 2p": 98, "the rest": 2}, "shares_within_0.3_eV_of_the_conduction_band_bottom_percent": {"O 2p": 2, "the rest": 98}, "shares_of_the_highest_filled_state_percent": {"O 2p": 98, "the rest": 2}, "shares_of_the_lowest_empty_state_percent": {"the rest": 100}}, "ground_state": {"method": "r²SCAN", "program": "our DFT code", "energy_above_hull_meV_per_atom": 0, "magnetic_order": "none"}, "notes_on_the_results": {"notes": ["The highest energy at which K 3p holds most of the states is −11.62 eV, and the next band begins 5.75 eV above that.", "The rest of the states lies in shells that aren't named, such as most elements' outer s, or in no orbital, as between the atoms. At the conduction-band bottom it is so large that the named shells are a poor description. Most metals' empty p shells aren't projected on, so their neighbours' counts and shares take in part of that weight."]}, "run_times": {"this_property": ["Our DFT code, r²SCAN single point with density of states (64 atoms, 45 k-points, 200-point k-mesh for the density of states): 4.7 min on 16 vCPUs (AMD EPYC)."]}}